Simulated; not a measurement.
{"formula": "C13H9N5O5Zn", "space_group": "C2/c", "property": "band gap", "method": {"name": "HSE06, without phonons or spin–orbit coupling, but for the values that name the coupling", "program": "dft", "known_error": "In our tests on crystals other than halides to which it gave 4 to 6 eV, HSE06 missed 14 measured band gaps by 0.4 eV on average, nearly always too narrow, and 28 edges of absorption by as much, either way."}, "notes": ["HSE06's band edges were sought on its k-mesh, at points where the ground state's bands lie at or near their edges, and where its own levels pointed to a narrower gap. So a place that symmetry doesn't fix is usually taken from those bands, and is only rough.", "Coordinates of k are in the reciprocal axes of the conventional cell."], "structure": {"cell": {"a": 12.258, "b": 13.671, "c": 7.482, "beta": 94.46}, "sites": [["Zn", "4a", 0, 0, 0], ["C", "4e", 0, 0.1753, 0.25], ["C", "4e", 0, 0.2854, 0.25], ["C", "4e", 0, 0.4886, 0.25], ["C", "8f", 0.0812, 0.3355, 0.1676], ["C", "8f", 0.0838, 0.4372, 0.1765], ["C", "8f", 0.178, 0.4104, 0.5867], ["C", "8f", 0.2204, 0.1079, 0.466], ["C", "8f", 0.2289, 0.0483, 0.9234], ["O", "4e", 0, 0.9113, 0.25], ["O", "8f", 0.0398, 0.134, 0.1199], ["O", "8f", 0.0881, 0.227, 0.7497], ["N", "4e", 0, 0.817, 0.25], ["N", "8f", 0.1632, 0.0215, 0.4715], ["N", "8f", 0.1726, 0.4896, 0.113], ["H", "4e", 0, 0.5677, 0.25], ["H", "8f", 0.1109, 0.3618, 0.6058], ["H", "8f", 0.1416, 0.2941, 0.1015], ["H", "8f", 0.1849, 0.1761, 0.5038], ["H", "8f", 0.2059, 0.1239, 0.9042]], "relaxed_in": "r²SCAN+rVV10", "starting_structure": "a measured one from the Crystallography Open Database"}, "values": {"band_gap_eV": 4.16, "gap_type": "indirect", "valence_top_at": "near k = (0.2, 0, −0.33)", "conduction_bottom_at": "Γ", "least_direct_gap_eV": 4.24, "least_direct_gap_at": "near k = (0.15, 0, −0.1)", "band_gap_with_spin_orbit_eV": 4.16}, "ground_state": {"method": "r²SCAN+rVV10", "program": "dft", "energy_above_hull_meV_per_atom": 321, "band_gap_eV": 3.35, "magnetic_order": "none"}, "notes_on_the_results": {"notes": ["At their nearest, the two edges' k-points lie 0.29 Å⁻¹ apart.", "Spin–orbit coupling doesn't change the gap in r²SCAN on this structure, and so is taken not to change HSE06's."]}, "run_times": {"this_property": ["HSE06 single point with band energies (66 atoms, 8 k-points, bands at 4 k-points): 36 s on 16 vCPUs (AMD EPYC).", "r²SCAN single point, 2 runs (66 atoms): 9 s (16 k-points) and 23 s (64 k-points) on 16 vCPUs (AMD EPYC).", "r²SCAN single point with band energies, 3 runs (66 atoms, 16 k-points): from 13 s (bands at 11 k-points) to 26 s (bands at 61 k-points) on 16 vCPUs (AMD EPYC), summing to 54 s.", "r²SCAN+SOC single point with band energies (66 atoms, 16 k-points, with a search for the band edges over many further k-points): 33 s on 16 vCPUs (AMD EPYC).", "Together these used 41 vCPU-minutes.", "Of these, the runs added for a study of the band edges with spin–orbit coupling (methods run: r²SCAN, r²SCAN+SOC) used 32 vCPU-minutes.", "A calculation may also rest on runs that weren't added for it."]}}